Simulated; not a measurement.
{"material": "amorphous SiO₂/largely crystalline HfO₂ with an oxide layer of 75% Be and 25% Li", "family": "dipole layers between amorphous silica and largely crystalline hafnia", "design": {"dopant": "Li", "codopant": "Be", "share": 75}, "added_cations_1e14_per_cm2": {"Be": 5.44, "Li": 1.81}, "method": "Learned potentials made this structure. NEP89 quenched the two films, and PET-MAD relaxed them, and then, with every mass set to 25 u, melted the middle of the stack at 5000 K, held it at 3200 K for 4.5 ps, cooled it to 1400 K in 9 ps and then to 100 K, and relaxed it. r²SCAN at 500 eV (PAW, Γ point, dipole correction) then relaxed it for up to 12 steps, towards 0.12 eV/Å. Atoms tagged 0 stayed where the potentials put them, and those tagged 2 moved as one body. The undoped stacks' and crystalline oxides' values were calculated beforehand in the DFT code, with the same PAW files. A threshold shift is the vacuum step of a blank, which is the same stack with a layer of HfO₂, less this stack's.", "check_against_measurements": "This method missed its check: for six elements, differences between mean shifts were 0.32 V off, where 0.25 was allowed and predicting no change gives 0.44. That supports a large change's direction, and not its size. The other quantities are unchecked. No measured shift was compared for Be. No measured shift was compared for Li.", "limits": "There is no silicon channel, gate metal or fixed charge, and the layer was put at the interface by hand. The potentials have no explicit long-range electrostatics. PET-MAD's energies favour large dipoles more than r²SCAN's do, so it probably exaggerates differences between layers. The slab's free faces can set its gap. The melt's height is fixed by an assumed volume for each oxide, which the added thickness mostly repeats.", "note": "This is one small glass. Its step scatters from glass to glass by 0.6 to 1.2 V, depending on the layer, so only the mean of many is a prediction. A state's shares are as the DFT code divides it among the atoms, and another division would give other shares.", "zero_of_the_shifts": "The blank only adds HfO₂ to HfO₂, which should shift nothing, yet its vacuum step lies 0.26 ± 0.05 V from that of the stack with no layer, for an unknown cause. So the zero of these shifts is unsure by about that much, and those from the blank were mostly more negative than the measured ones. This layer's mean shift is negative from the blank and positive from the stack with no layer, so the calculation doesn't show which way it moves a threshold.", "threshold_shift_of_all_cells_V": {"mean": -0.21, "standard_error": 0.079, "cells": 128, "mean_from_the_stack_with_no_layer": 0.055}, "r2SCAN": {"vacuum_step_hafnia_less_silica_eV": -1.842, "slab_gap_eV": 4.074, "highest_filled_state_shares": {"O": 0.94, "Si": 0.03, "Hf": 0.0, "Be": 0.02, "Li": 0.0}, "lowest_empty_state_shares": {"O": 0.39, "Si": 0.0, "Hf": 0.6, "Be": 0.0, "Li": 0.0}, "threshold_shift_V": 0.547, "largest_force_left_eV_per_angstrom": 0.109, "dopants": {"Be": {"effective_coordination_number": 2.9, "oxygen_bond_angstrom": 1.54, "share_of_its_oxygens_on_Si": 0.38, "share_of_its_oxygens_on_Hf": 0.75}, "Li": {"effective_coordination_number": 3.96, "oxygen_bond_angstrom": 2.009, "share_of_its_oxygens_on_Si": 0.5, "share_of_its_oxygens_on_Hf": 0.75}}, "Si_O_Si_bridges": 40, "oxygens_on_one_Si": 16, "O_O_bonds": 0}, "structure_from_the_learned_potentials": {"cell_angstrom": [10.5, 10.5, 28.0], "elements": "O O Si O O O O Si O O O Si O O O Si O Si Si O O O O O O O Si O Si Si O O O Si O O Si O Si O Si O O O O Si O O Si O Si O O O O Si O O Si O O Si Si O O Si Si O Si Si O O O O Hf O O O O O O O O O Hf Hf O Hf Hf O O Hf O Hf O O O Hf O Hf Hf O O O O O O Hf Hf O O O Hf Hf O O Hf O Hf O O Hf O O O Hf O O O O Hf Hf O Hf O O O Hf O O O O Hf Hf Be Li Be O Li Be O O O Be O Be O Be O", "tags": "100010011000011001001011001001101010111110011001111100111000010011110011221211122212221211122112112121212221221112121211222212211112221121112121111111111111111", "positions_angstrom": [[6.42, 9.212, 10.133], [10.329, 9.98, 5.724], [3.38, 1.358, 6.427], [6.757, 5.049, 8.621], [0.918, 9.408, 10.174], [6.169, 8.656, 5.924], [4.841, 9.188, 8.106], [3.365, 8.229, 11.598], [1.763, 5.563, 14.084], [3.032, 5.545, 5.499], [8.821, 7.913, 5.8], [7.364, 7.682, 6.467], [7.902, 3.769, 6.652], [7.862, 7.161, 10.506], [2.799, 2.084, 10.408], [0.332, 0.782, 6.542], [10.494, 8.426, 7.832], [4.082, 2.118, 9.431], [10.331, 9.633, 8.921], [9.469, 2.91, 8.648], [9.107, 4.764, 10.641], [4.723, 3.605, 9.248], [5.698, 5.42, 11.094], [5.213, 2.229, 12.5], [10.488, 4.592, 6.944], [1.016, 7.548, 5.533], [10.108, 3.717, 9.921], [3.54, 8.05, 6.161], [9.413, 3.357, 7.087], [5.374, 6.112, 12.54], [7.673, 1.132, 12.488], [0.295, 0.471, 8.146], [0.199, 2.658, 10.984], [10.304, 8.426, 6.202], [4.628, 7.552, 12.371], [1.853, 0.997, 6.106], [9.196, 6.365, 10.972], [6.707, 6.347, 13.528], [1.696, 2.368, 11.549], [5.781, 3.458, 15.884], [5.984, 2.947, 17.408], [9.912, 2.078, 6.22], [6.963, 6.157, 6.163], [5.178, 0.958, 9.768], [0.902, 4.554, 9.402], [3.625, 4.202, 6.265], [1.872, 6.428, 7.664], [10.41, 7.003, 10.214], [7.678, 8.432, 9.542], [3.878, 9.398, 10.577], [6.044, 4.328, 9.924], [8.665, 2.006, 14.952], [3.558, 1.579, 8.034], [3.666, 2.724, 5.575], [4.332, 5.113, 13.317], [5.06, 9.844, 9.59], [2.218, 3.619, 12.402], [4.324, 0.111, 5.96], [2.386, 6.914, 6.18], [5.187, 4.408, 6.632], [7.48, 7.823, 8.066], [8.167, 7.225, 13.675], [4.714, 9.126, 6.505], [2.556, 3.998, 7.488], [9.198, 6.584, 12.578], [6.794, 2.462, 12.138], [2.849, 4.468, 13.638], [1.481, 0.933, 12.328], [6.7, 4.818, 7.009], [1.29, 4.928, 7.9], [6.896, 3.125, 10.647], [8.848, 9.568, 9.518], [6.332, 5.676, 22.437], [1.081, 8.43, 20.676], [1.166, 4.652, 18.193], [1.073, 5.703, 20.485], [3.712, 0.588, 14.45], [4.311, 9.574, 16.568], [6.411, 6.836, 18.53], [4.585, 8.432, 20.665], [4.584, 0.457, 20.48], [6.332, 0.426, 22.432], [7.243, 3.535, 13.292], [2.829, 5.678, 22.431], [9.834, 9.55, 20.974], [8.08, 1.713, 22.069], [9.78, 1.596, 17.746], [8.08, 6.962, 22.067], [1.077, 0.765, 18.093], [3.027, 4.721, 18.874], [10.192, 10.102, 14.447], [4.581, 1.715, 22.063], [4.58, 3.181, 20.674], [4.584, 0.048, 18.273], [3.191, 3.321, 14.755], [9.831, 8.115, 22.501], [1.65, 0.732, 16.157], [4.74, 5.834, 18.438], [6.329, 8.118, 22.488], [2.464, 8.26, 16.832], [4.581, 6.967, 22.058], [6.112, 0.545, 14.97], [6.329, 2.867, 22.498], [2.277, 8.577, 14.971], [1.077, 3.178, 20.674], [9.828, 5.673, 22.437], [8.087, 8.427, 20.676], [8.187, 0.318, 18.161], [9.826, 4.297, 20.967], [9.828, 2.865, 22.494], [6.398, 9.943, 18.764], [9.746, 4.404, 18.816], [8.136, 5.889, 18.379], [2.828, 4.298, 20.967], [4.772, 1.886, 17.666], [2.835, 8.117, 22.488], [8.032, 0.134, 14.221], [9.835, 0.425, 22.446], [9.155, 3.153, 16.517], [0.475, 9.014, 16.918], [2.829, 2.866, 22.494], [2.834, 9.55, 20.963], [8.087, 0.451, 20.489], [4.582, 5.702, 20.481], [1.231, 6.349, 16.948], [1.08, 1.714, 22.066], [2.836, 0.426, 22.43], [9.401, 7.246, 18.211], [8.481, 9.979, 16.37], [1.752, 2.562, 18.152], [4.902, 2.229, 14.42], [6.331, 4.299, 20.968], [8.078, 3.174, 20.674], [1.078, 6.964, 22.065], [0.541, 3.966, 16.389], [5.999, 4.165, 18.524], [8.079, 5.702, 20.485], [1.756, 10.338, 14.286], [2.706, 9.752, 18.664], [2.5, 7.178, 10.788], [1.077, 0.455, 20.485], [9.817, 9.797, 18.9], [6.338, 9.55, 20.963], [0.163, 5.726, 15.215], [1.583, 10.096, 11.442], [2.105, 2.606, 16.178], [8.575, 3.224, 13.96], [2.304, 9.16, 12.465], [6.93, 4.84, 14.958], [10.08, 8.522, 18.052], [9.466, 4.28, 14.547], [8.048, 4.791, 16.707], [9.068, 6.999, 15.02], [4.768, 10.269, 15.272], [7.397, 2.157, 17.585], [9.925, 9.562, 15.874], [7.764, 8.774, 13.557], [1.18, 7.726, 10.335], [3.848, 6.913, 17.143]]}, "structure_after_r2SCAN": {"cell_angstrom": [10.5, 10.5, 28.0], "elements": "O O Si O O O O Si O O O Si O O O Si O Si Si O O O O O O O Si O Si Si O O O Si O O Si O Si O Si O O O O Si O O Si O Si O O O O Si O O Si O O Si Si O O Si Si O Si Si O O O O Hf O O O O O O O O O Hf Hf O Hf Hf O O Hf O Hf O O O Hf O Hf Hf O O O O O O Hf Hf O O O Hf Hf O O Hf O Hf O O Hf O O O Hf O O O O Hf Hf O Hf O O O Hf O O O O Hf Hf Be Li Be O Li Be O O O Be O Be O Be O", "tags": "100010011000011001001011001001101010111110011001111100111000010011110011221211122212221211122112112121212221221112121211222212211112221121112121111111111111111", "positions_angstrom": [[6.431, 9.183, 10.132], [10.329, 9.98, 5.724], [3.38, 1.358, 6.427], [6.757, 5.049, 8.621], [0.957, 9.363, 10.107], [6.169, 8.656, 5.924], [4.841, 9.188, 8.106], [3.385, 8.153, 11.518], [1.735, 5.438, 14.033], [3.032, 5.545, 5.499], [8.821, 7.913, 5.8], [7.364, 7.682, 6.467], [7.902, 3.769, 6.652], [7.903, 7.142, 10.508], [2.807, 2.024, 10.377], [0.332, 0.782, 6.542], [10.494, 8.426, 7.832], [4.101, 2.106, 9.422], [10.331, 9.633, 8.921], [9.469, 2.91, 8.648], [9.114, 4.732, 10.626], [4.723, 3.605, 9.248], [5.704, 5.375, 11.077], [5.165, 2.14, 12.377], [10.488, 4.592, 6.944], [1.016, 7.548, 5.533], [10.122, 3.694, 9.913], [3.54, 8.05, 6.161], [9.413, 3.357, 7.087], [5.337, 6.021, 12.522], [7.606, 1.006, 12.349], [0.295, 0.471, 8.146], [0.189, 2.59, 10.943], [10.304, 8.426, 6.202], [4.601, 7.463, 12.353], [1.853, 0.997, 6.106], [9.222, 6.324, 10.973], [6.671, 6.207, 13.507], [1.682, 2.275, 11.494], [5.704, 3.249, 15.726], [5.891, 2.71, 17.236], [9.912, 2.078, 6.22], [6.963, 6.157, 6.163], [5.21, 0.947, 9.734], [0.915, 4.536, 9.402], [3.625, 4.202, 6.265], [1.872, 6.428, 7.664], [10.454, 6.966, 10.258], [7.695, 8.41, 9.547], [3.915, 9.397, 10.599], [6.055, 4.304, 9.902], [8.635, 1.83, 14.81], [3.558, 1.579, 8.034], [3.666, 2.724, 5.575], [4.296, 5.005, 13.274], [5.082, 9.832, 9.586], [2.188, 3.522, 12.356], [4.324, 0.111, 5.96], [2.386, 6.914, 6.18], [5.187, 4.408, 6.632], [7.48, 7.823, 8.066], [8.114, 7.091, 13.644], [4.714, 9.126, 6.505], [2.556, 3.998, 7.488], [9.202, 6.472, 12.589], [6.755, 2.358, 12.031], [2.823, 4.345, 13.596], [1.472, 0.831, 12.251], [6.7, 4.818, 7.009], [1.29, 4.928, 7.9], [6.903, 3.077, 10.574], [8.858, 9.557, 9.537], [6.202, 5.431, 22.246], [0.952, 8.185, 20.486], [1.049, 4.463, 18.048], [0.944, 5.457, 20.294], [3.636, 0.384, 14.298], [4.232, 9.345, 16.382], [6.285, 6.592, 18.342], [4.456, 8.187, 20.474], [4.455, 0.211, 20.289], [6.203, 0.18, 22.242], [7.216, 3.399, 13.198], [2.7, 5.432, 22.24], [9.705, 9.304, 20.783], [7.95, 1.468, 21.879], [9.672, 1.364, 17.587], [7.951, 6.716, 21.876], [0.96, 0.545, 17.944], [2.912, 4.487, 18.696], [10.098, 9.906, 14.293], [4.452, 1.469, 21.872], [4.451, 2.935, 20.483], [4.472, -0.187, 18.079], [3.141, 3.169, 14.686], [9.702, 7.869, 22.311], [1.59, 0.51, 16.029], [4.624, 5.585, 18.236], [6.2, 7.872, 22.298], [2.363, 8.047, 16.677], [4.452, 6.721, 21.867], [6.042, 0.362, 14.829], [6.2, 2.622, 22.307], [2.15, 8.357, 14.825], [0.948, 2.932, 20.483], [9.699, 5.427, 22.246], [7.958, 8.181, 20.486], [8.071, 0.088, 17.974], [9.697, 4.051, 20.776], [9.699, 2.62, 22.304], [6.276, 9.717, 18.581], [9.608, 4.164, 18.631], [8.023, 5.677, 18.199], [2.699, 4.053, 20.776], [4.679, 1.648, 17.477], [2.705, 7.871, 22.297], [7.96, -0.016, 14.063], [9.705, 0.179, 22.255], [9.087, 2.96, 16.393], [0.356, 8.79, 16.737], [2.7, 2.621, 22.303], [2.705, 9.304, 20.772], [7.958, 0.206, 20.298], [4.453, 5.456, 20.29], [1.126, 6.16, 16.842], [0.95, 1.468, 21.875], [2.706, 0.18, 22.24], [9.311, 7.018, 18.111], [8.376, 9.746, 16.205], [1.634, 2.335, 18.007], [4.811, 2.024, 14.282], [6.202, 4.053, 20.777], [7.948, 2.928, 20.483], [0.949, 6.718, 21.875], [0.462, 3.79, 16.244], [5.895, 3.916, 18.364], [7.949, 5.456, 20.294], [1.667, 10.14, 14.166], [2.597, 9.501, 18.489], [2.586, 7.133, 10.609], [0.948, 0.21, 20.294], [9.692, 9.561, 18.72], [6.209, 9.304, 20.772], [0.085, 5.566, 15.086], [1.614, 10.016, 11.366], [2.026, 2.397, 16.069], [8.554, 3.057, 13.828], [2.263, 9.019, 12.371], [6.865, 4.615, 14.793], [9.958, 8.299, 17.859], [9.435, 4.124, 14.39], [7.956, 4.587, 16.523], [8.993, 6.898, 15.007], [4.701, 10.07, 15.103], [7.305, 1.935, 17.413], [9.793, 9.279, 15.683], [7.686, 8.621, 13.443], [1.236, 7.675, 10.233], [3.73, 6.674, 16.962]]}, "run_times": ["melt and quench of 2 cells with the learned potential PET-MAD, 64 runs (159 atoms): 2,230 to 5,603 s each on 4 vCPUs (AMD EPYC, Intel Xeon).", "r²SCAN relaxation, 128 runs (159 atoms): 107 to 1,411 s each on 16 vCPUs (AMD EPYC, Intel Xeon).", "HSE06 single point, 4 runs (159 atoms): 487 to 757 s each on 16 vCPUs (AMD EPYC, Intel Xeon)."]}